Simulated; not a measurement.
{"property": "core-level binding energies and their shifts (XPS)", "surface": "bare CoSi₂(111), ending in a Si–Co–Si trilayer", "species": "EtCOOH (propionic acid), after a reaction on the surface. It is split into C3H5O (bonded to the surface's Co and Si) and OH (bonded to the surface's Si). Within the adsorbate 1 C–O bond opened.", "structure_from": "r²SCAN+rVV10 in our DFT code relaxed it, after a search with a learned potential. That search was for the whole adsorbate and met this product on the way, so other products may lie lower, and the barrier to it wasn't calculated. In that functional it lies at -1.96 eV from the clean slab and the free adsorbate.", "series": ["Core levels of the products of the adsorption of the carboxylic acids, RCOOH, on bare CoSi₂(111), ending in a Si–Co–Si trilayer, changing the group R", "Core levels of the products of the adsorption of ethyl compounds, EtX, on bare CoSi₂(111), ending in a Si–Co–Si trilayer, changing the head group X", "Core levels of the products of the adsorption of EtCOOH on bare silicides and aluminides, changing the compound"], "slab": "The slab was cut from the bulk crystal, with 3 Si–Co–Si trilayers. The lowest is held at the bulk's places. Here its cell has 54 Si, 27 Co, 3 C, 2 O and 6 H in all, on 1.10 nm², which makes 0.91 of the added species per nm².", "definition": "A binding energy is the energy that takes one electron out of that atom's core shell, with the other electrons relaxed and the nuclei held, as in the main line of an X-ray photoelectron spectrum (XPS). It counts from the Fermi level. For a shift from a gas, the clean face's work function is added. A shift is this line less the other, so that a positive one is a higher binding energy. Its initial-state part is the change in the depth of the shell's Kohn–Sham level without a hole, and its final-state part is the rest, which is negative where the hole is better screened. Satellites, multiplets and vibrations are left out.", "method": "Plane-wave PAW DFT in VASP 6.6.1, in r²SCAN, RPBE and PBEsol, all on that one structure, with a cutoff of 450 eV, real-space projectors, Gaussian smearing of 0.15 eV, a shifted 3×3 mesh, and the Coulomb kernel cut off across the vacuum. The PAW files are Si_GW, Co, C, O and H. Each energy is the difference of two self-consistent total energies, with and without the hole (ΔSCF). The hole is spherical and has no spin, and the rest of the core is frozen. The runs have no spin. The electron goes to the Fermi level. Our own classical correction, for a charge and its mirror image with the calculated dipole, takes out the repulsion of the hole's periodic images. Charges are Bader's, from critic2, and count the hole's own. They're only a rough guide to a shift, since a hole makes its atom's basin swell, and the border between two atoms of one element moves easily. So a species' gain of Bader electrons overstates what the hole draws from the slab, most of all where its atom is bonded to the surface. A bond here is a distance within about 0.4 Å of the sum of two covalent radii.", "scale": "The calculation gives only differences, so each functional is made to match one measured line of each element, which no shift depends on: O 1s at 539.9 eV in H2O gas (as given by Ozaki et al., 2016); C 1s at 290.84 eV in CH4 gas (as given by Wang and Chong, 2025); Co 2p3/2 at 778.06 eV from the Fermi level in CoTe₂ (as given by Shelke et al., 2025); Si 2p3/2 at 107.1 eV in SiH4 gas (our estimate from the 107.3 eV that Ozaki et al., 2016 give for Si 2p, which we take for the doublet's centre).", "known_errors": "Our lab check was on faces of metals, clean and with atoms or small molecules. r²SCAN missed 19 measured shifts of the substrate's own top atoms by 0.07 eV on average, or 20% of their mean size (RPBE by 0.06 eV and PBEsol by 0.06 eV), and by 0.1 at most, and had the right sign in 15 of the 15 of 0.2 eV or more. It missed 34 binding energies by 0.20 eV on average, or 0.05% (RPBE by 0.26 eV and PBEsol by 0.27 eV), and by 0.7 at most. In a change of those from one species or surface to another it missed by 0.29 eV, or 23% of the changes' mean size. That met our own marks. It had no case like this one, with such a species on this sort of substrate, so these values' errors may be larger. The scale of Co is set in a metallic crystal, and carries over to other materials less well. On such scales r²SCAN's binding energies of gases were off from measurements by -0.1 to +0.1 eV for Sn, -1.2 to -0.3 eV for Ti, -1.1 to -0.3 eV for Cr, +0.3 to +0.4 eV for Fe and +0.2 to +0.9 eV for Co (at most 0.3%), and no other element was tested. A distance between such a line and another element's has that error too, and shifts between like compounds should be surer. On the molecules by which we chose the PAW files, r²SCAN's shifts differed on average from those of all-electron PySCF, whose whole core relaxes, by 0.03 eV for O (2%; 8 molecules; 0.05 eV in the final-state part alone), 0.05 eV for C (1%; 10 molecules; 0.03 eV in the final-state part alone), 0.04 eV for Co (5%; 2 molecules; 0.17 eV in the final-state part alone) and 0.18 eV for Si (7%; 6 molecules; 0.11 eV in the final-state part alone). In tests on Al, Cu or Ru, a line moved by 0.02 eV on average and 0.07 at most with the holes twice as far apart, at the same coverage (6 holes, in PBEsol); by 0.01 eV on average and 0.02 at most with a finer k-mesh (6 holes, in PBEsol); by 0.04 eV on average and 0.14 at most with a cutoff of 600 eV and exact projectors (6 holes, in r²SCAN). At the top of a tall species the holes' distance moved one by 0.11 eV. No thicker slab of a metal was tested. No shift of a surface species from a free molecule was checked against measurements, and such a one also has the error of the face's vacuum level. The lines are for this coverage, and include the field of the species in the other cells. In three PBEsol tests outside metals, a quarter of the coverage moved a line by 0.14 to 0.37 eV, or 14 to 27% of the species' change to the vacuum level. A line also depends on its structure: bonds 0.02 Å shorter moved one molecule's Hf 4f by 0.22 eV.", "substrate": {"about": "Its own lines are of a hole in a supercell of 81 atoms of the bulk crystal, at the slab's calculated lattice. The scales' crystals have lattices of their own, so even a pure metal's line can differ a little from the one that sets its scale.", "binding_energy_eV": {"Co 2p3/2": {"r²SCAN": 778.54, "RPBE": 778.61, "PBEsol": 778.59}, "Si 2p3/2": {"r²SCAN": 99.39, "RPBE": 99.5, "PBEsol": 99.58}}, "clean_face's_work_function_eV": {"r²SCAN": 5.29, "RPBE": 5.06, "PBEsol": 5.2}, "work_function_with_the_species_in_r²SCAN_eV": 4.68}, "lines": [{"line": "O 1s", "atom": "O1", "which_is": "O in C3H5O, bonded to C, and to Si of the surface", "atoms_like_it_with_itself": 1, "bond_lengths_ang": {"C": [1.32], "surface Si": [1.75]}, "height_over_the_clean_face's_outermost_heavy_atom_ang": 1.6, "binding_energy_eV": {"r²SCAN": 531.7, "RPBE": 531.68, "PBEsol": 531.82}, "shifts": [{"from": "free EtCOOH's O bonded to C", "eV": {"r²SCAN": -1.06, "RPBE": -1.21, "PBEsol": -1.11}, "initial-state_part_in_r²SCAN_eV": 2.5, "final-state_part_in_r²SCAN_eV": -3.56}], "in_r²SCAN": {"bader_charge_without_and_with_the_hole_e": [-1.33, -0.83], "species'_gain_of_bader_electrons_with_the_hole": 0.71, "correction_for_the_hole's_images_already_included_eV": -0.01}}, {"line": "C 1s", "atom": "C2", "which_is": "C in C3H5O, bonded to O and C, and to Co of the surface", "atoms_like_it_with_itself": 1, "bond_lengths_ang": {"O": [1.32], "C": [1.5], "surface Co": [1.87]}, "height_over_the_clean_face's_outermost_heavy_atom_ang": 1.4, "binding_energy_eV": {"r²SCAN": 285.05, "RPBE": 284.99, "PBEsol": 285.19}, "shifts": [{"from": "free EtCOOH's C bonded to 2 O and C", "eV": {"r²SCAN": -4.63, "RPBE": -4.63, "PBEsol": -4.48}, "initial-state_part_in_r²SCAN_eV": 0.26, "final-state_part_in_r²SCAN_eV": -4.89}], "in_r²SCAN": {"bader_charge_without_and_with_the_hole_e": [0.45, -0.37], "species'_gain_of_bader_electrons_with_the_hole": 1.11, "correction_for_the_hole's_images_already_included_eV": 0.0}}, {"line": "O 1s", "atom": "O3", "which_is": "O in OH, bonded to H, and to Si of the surface", "atoms_like_it_with_itself": 1, "bond_lengths_ang": {"H": [0.97], "surface Si": [1.66]}, "height_over_the_clean_face's_outermost_heavy_atom_ang": 1.6, "binding_energy_eV": {"r²SCAN": 531.2, "RPBE": 531.19, "PBEsol": 531.27}, "shifts": [{"from": "free EtCOOH's O bonded to H and C", "eV": {"r²SCAN": -3.51, "RPBE": -3.63, "PBEsol": -3.54}, "initial-state_part_in_r²SCAN_eV": -0.3, "final-state_part_in_r²SCAN_eV": -3.21}], "in_r²SCAN": {"bader_charge_without_and_with_the_hole_e": [-1.44, -0.92], "species'_gain_of_bader_electrons_with_the_hole": 0.39, "correction_for_the_hole's_images_already_included_eV": -0.01}}, {"line": "C 1s", "atom": "C4", "which_is": "C in C3H5O, bonded to 2 H and 2 C", "atoms_like_it_with_itself": 1, "bond_lengths_ang": {"H": [1.09, 1.09], "C": [1.5, 1.53]}, "height_over_the_clean_face's_outermost_heavy_atom_ang": 2.6, "binding_energy_eV": {"r²SCAN": 284.35, "RPBE": 284.41, "PBEsol": 284.44}, "shifts": [{"from": "free EtCOOH's C bonded to 2 H and 2 C", "eV": {"r²SCAN": -1.79, "RPBE": -1.88, "PBEsol": -1.82}, "initial-state_part_in_r²SCAN_eV": 0.55, "final-state_part_in_r²SCAN_eV": -2.34}], "in_r²SCAN": {"bader_charge_without_and_with_the_hole_e": [0.06, -1.08], "species'_gain_of_bader_electrons_with_the_hole": 0.58, "correction_for_the_hole's_images_already_included_eV": -0.09}}, {"line": "C 1s", "atom": "C5", "which_is": "C in C3H5O, bonded to 3 H and C", "atoms_like_it_with_itself": 1, "bond_lengths_ang": {"H": [1.09, 1.09, 1.09], "C": [1.53]}, "height_over_the_clean_face's_outermost_heavy_atom_ang": 3.4, "binding_energy_eV": {"r²SCAN": 284.39, "RPBE": 284.47, "PBEsol": 284.44}, "shifts": [{"from": "free EtCOOH's C bonded to 3 H and C", "eV": {"r²SCAN": -1.25, "RPBE": -1.35, "PBEsol": -1.31}, "initial-state_part_in_r²SCAN_eV": 0.8, "final-state_part_in_r²SCAN_eV": -2.05}], "in_r²SCAN": {"bader_charge_without_and_with_the_hole_e": [0.01, -1.09], "species'_gain_of_bader_electrons_with_the_hole": 0.48, "correction_for_the_hole's_images_already_included_eV": -0.19}}, {"line": "Co 2p3/2", "atom": "Co6", "which_is": "surface Co bonded to 7 Si, and to C of the species", "atoms_like_it_with_itself": 1, "bond_lengths_ang": {"Si": "2.26 to 2.45", "species C": [1.87]}, "height_over_the_clean_face's_outermost_heavy_atom_ang": -0.4, "binding_energy_eV": {"r²SCAN": 778.94, "RPBE": 778.97, "PBEsol": 778.95}, "shifts": [{"from": "the substrate's own line", "eV": {"r²SCAN": 0.4, "RPBE": 0.37, "PBEsol": 0.36}, "initial-state_part_in_r²SCAN_eV": 0.44, "final-state_part_in_r²SCAN_eV": -0.04}], "in_r²SCAN": {"bader_charge_without_and_with_the_hole_e": [-0.82, -0.62], "correction_for_the_hole's_images_already_included_eV": 0.0}}, {"line": "Si 2p3/2", "atom": "Si7", "which_is": "surface Si bonded to 3 Co and 3 Si, and to O of the species", "atoms_like_it_with_itself": 1, "bond_lengths_ang": {"Co": [2.23, 2.24, 2.33], "Si": [2.55, 2.56, 2.58], "species O": [1.75]}, "height_over_the_clean_face's_outermost_heavy_atom_ang": -0.1, "binding_energy_eV": {"r²SCAN": 99.72, "RPBE": 99.78, "PBEsol": 99.86}, "shifts": [{"from": "the substrate's own line", "eV": {"r²SCAN": 0.34, "RPBE": 0.29, "PBEsol": 0.28}, "initial-state_part_in_r²SCAN_eV": 0.26, "final-state_part_in_r²SCAN_eV": 0.08}], "in_r²SCAN": {"bader_charge_without_and_with_the_hole_e": [1.13, 0.28], "correction_for_the_hole's_images_already_included_eV": 0.0}}, {"line": "Si 2p3/2", "atom": "Si8", "which_is": "surface Si bonded to 3 Co and 2 Si, and to O of the species", "atoms_like_it_with_itself": 1, "bond_lengths_ang": {"Co": [2.26, 2.29, 2.32], "Si": [2.57, 2.59], "species O": [1.66]}, "height_over_the_clean_face's_outermost_heavy_atom_ang": 0.0, "binding_energy_eV": {"r²SCAN": 99.67, "RPBE": 99.75, "PBEsol": 99.82}, "shifts": [{"from": "the substrate's own line", "eV": {"r²SCAN": 0.29, "RPBE": 0.25, "PBEsol": 0.24}, "initial-state_part_in_r²SCAN_eV": 0.14, "final-state_part_in_r²SCAN_eV": 0.15}], "in_r²SCAN": {"bader_charge_without_and_with_the_hole_e": [1.27, 0.46], "correction_for_the_hole's_images_already_included_eV": 0.0}}], "agreement_of_the_functionals": {"shifts_whose_sign_they_agree_on": 8, "shifts_whose_sign_they_disagree_on": 0, "their_mean_span": "0.09 eV, or 6% of the shifts' mean size"}, "clean_face's_top_atoms'_binding_energies_in_r²SCAN_eV": ["Si bonded to 3 Co and 3 Si, 0.0 Å deep: 98.54", "Co bonded to 7 Si, 0.7 Å deep: 778.24", "Si bonded to 4 Co and 3 Si, 1.4 Å deep: 99.23", "Si bonded to 4 Co, 2.9 Å deep: 99.33"], "structure": {"about": "In Å, with z along the outward normal. The atoms with lines are numbered, and the rest of the species and the slab's nearest atoms follow.", "cell_ang": [[11.259, 0.0, 0.0], [-5.629, 9.75, 0.0], [0.0, 0.0, 22.0]], "atoms": ["O1 0.00 0.00 0.00", "C2 -1.11 0.68 -0.23", "O3 -3.66 -0.64 0.04", "C4 -1.71 1.21 1.03", "C5 -0.75 2.16 1.76", "Co6 -1.54 0.83 -2.04", "Si7 0.46 -0.31 -1.66", "Si8 -3.44 -0.31 -1.58", "H -1.21 2.50 2.68", "H 0.19 1.67 1.99", "H -0.53 3.04 1.15", "H -1.92 0.34 1.67", "H -2.66 1.70 0.81", "H -4.51 -1.07 0.23", "Co 2.25 0.80 -2.37", "Co 0.39 -2.44 -2.35", "Si -1.49 3.05 -1.63", "Co -5.26 0.82 -2.37", "Co -3.37 -2.48 -2.40", "Si -3.37 1.90 -3.03", "Si -1.50 -1.32 -2.98", "Si 0.34 1.87 -3.04", "Si -1.52 0.80 -4.49", "Si 2.30 -1.39 -3.06", "Si -5.25 -1.36 -3.05", "Si -5.25 -3.57 -1.66", "Si 4.11 -0.26 -1.68"]}, "run_times": ["the ground state of a slab in VASP, in PBEsol and then RPBE and then r²SCAN (92 atoms): 1,974 s on 16 vCPUs (AMD EPYC).", "a core hole of a slab in VASP, in PBEsol and then RPBE and then r²SCAN, 8 runs (92 atoms): 1,331 to 2,190 s each on 16 vCPUs (AMD EPYC, Intel Xeon)."]}